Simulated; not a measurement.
{"formula": "KAsF6", "space_group": "R-3", "property": "phonon spectrum", "method": {"name": "harmonic phonons by finite displacements in r²SCAN", "program": "The DFT code for the forces and phonopy 4.13 for the interpolation, with our own scripts for the force constants and sums", "known_error": "In our tests of r²SCAN on insulators without moments, the highest optical frequency at Γ, without any longitudinal shift, was typically 1.3% from the measured one (91 crystals) and the entropy at 298 K 1.2% (62), with nine in ten within about 6 and 4%, but one soft polar mode was 30% too low."}, "notes": ["The force constants are from frozen waves at 6 distinct wavevectors, on a superlattice that is at least 12 Å across.", "The LO–TO splitting is from Born charges and ε∞ found by perturbation theory with r²SCAN.", "The optical frequencies at Γ are without the shift of the longitudinal modes.", "The sums over the modes are given whether or not the crystal survives to each temperature, and leave out anharmonicity and thermal expansion.", "An instability between the calculated wavevectors could be missed, as could a weak one to a uniform strain.", "The Debye temperature is that of a Debye spectrum with the same mean frequency, and can lie far from the usual one, which rests on the sound waves.", "The dispersion's lines are in the reciprocal axes of the conventional cell, and run from Γ up to the wave that doubles the primitive cell. A point with * is interpolated, which is least sure for the lowest branches, and can make a real mode imaginary. At ζ = 0 the longitudinal modes have their shift for that direction.", "Wavevectors q are in the reciprocal axes of the conventional cell. After ≡ comes the shortest equivalent one.", "The remaining notes are on the crystal's structure and ground state.", "The gap of a halide in r²SCAN is typically 25 to 35% too narrow, by our tests."], "structure": {"cell": {"a": 7.303, "c": 7.17}, "sites": [["K", "3a", 0, 0, 0], ["As", "3b", 0, 0, 0.5], ["F", "18f", 0.0682, 0.2181, 0.6421]], "relaxed_in": "r²SCAN", "starting_structure": "a measured one from the Crystallography Open Database"}, "values": {"has_imaginary_modes": false, "highest_frequency_cm-1": 734, "optical_frequencies_at_gamma_cm-1": [66, 92, 92, 92, 92, 123, 246, 250, 250, 361, 366, 366, 370, 370, 390, 564, 564, 671, 674, 674, 678], "highest_longitudinal_frequency_at_gamma_cm-1": 734, "frequencies_at_zone_boundary_cm-1": {"q = (1/2, 0, 1/2)": [42, 59, 62, 72, 83, 84, 99, 105, 141, 238, 247, 252, 358, 363, 368, 369, 380, 413, 560, 568, 670, 671, 677, 733], "q = (0, 1/2, 1)": [44, 57, 62, 77, 85, 87, 102, 107, 125, 233, 243, 251, 352, 365, 368, 371, 398, 403, 560, 583, 666, 669, 697, 707], "q = (0, 0, 3/2) ≡ (0, 1, 1/2)": [60, 60, 68, 90, 90, 99, 99, 115, 121, 227, 244, 244, 354, 354, 368, 390, 390, 402, 582, 582, 668, 679, 679, 691]}, "dispersion_cm-1": {"(ζ, 0, 0)": {"ζ = 0": [0, 0, 0, 66, 92, 92, 92, 123, 130, 246, 250, 250, 361, 366, 366, 370, 390, 400, 564, 564, 671, 674, 678, 730], "ζ = 3/8*": [27, 37, 60, 78, 80, 82, 100, 116, 125, 241, 247, 249, 361, 362, 364, 375, 393, 399, 563, 569, 670, 673, 685, 722], "ζ = 3/4*": [49, 50, 61, 80, 84, 97, 99, 104, 124, 234, 245, 248, 355, 358, 367, 382, 393, 403, 564, 574, 669, 675, 695, 705], "ζ = 9/8*": [47, 52, 53, 85, 88, 96, 99, 104, 123, 233, 245, 247, 354, 357, 367, 384, 392, 404, 566, 573, 669, 679, 694, 702], "ζ = 3/2": [44, 57, 62, 77, 85, 87, 102, 107, 125, 233, 243, 251, 352, 365, 368, 371, 398, 403, 560, 583, 666, 669, 697, 707]}, "(ζ, ζ, 0)": {"ζ = 0": [0, 0, 0, 66, 92, 92, 92, 123, 130, 246, 250, 250, 361, 366, 366, 370, 390, 400, 564, 564, 671, 674, 678, 730], "ζ = 1/6*": [21, 28, 50, 76, 79, 90, 96, 122, 124, 243, 248, 250, 361, 363, 367, 372, 393, 399, 562, 568, 670, 673, 683, 725], "ζ = 1/4*": [30, 41, 67, 71, 84, 89, 95, 113, 125, 239, 246, 250, 357, 365, 366, 372, 396, 399, 561, 572, 669, 672, 688, 720], "ζ = 1/3*": [38, 51, 65, 75, 88, 92, 93, 106, 125, 236, 244, 250, 354, 366, 367, 372, 398, 400, 560, 577, 668, 670, 692, 713], "ζ = 1/2": [44, 57, 62, 77, 85, 87, 102, 107, 125, 233, 243, 251, 352, 365, 368, 371, 398, 403, 560, 583, 666, 669, 697, 707]}, "(0, 0, ζ)": {"ζ = 0": [0, 0, 0, 66, 92, 92, 92, 92, 163, 246, 250, 250, 361, 366, 366, 370, 370, 421, 564, 564, 671, 674, 674, 734], "ζ = 3/8*": [30, 30, 56, 73, 85, 85, 99, 99, 147, 244, 249, 249, 361, 361, 362, 377, 377, 417, 561, 561, 670, 680, 680, 728], "ζ = 3/4": [45, 45, 66, 86, 86, 92, 97, 97, 125, 238, 248, 248, 357, 357, 365, 385, 385, 409, 562, 562, 669, 687, 687, 714], "ζ = 9/8*": [50, 50, 55, 91, 91, 96, 96, 109, 122, 231, 245, 245, 355, 355, 368, 390, 390, 403, 574, 574, 669, 684, 684, 698], "ζ = 3/2": [60, 60, 68, 90, 90, 99, 99, 115, 121, 227, 244, 244, 354, 354, 368, 390, 390, 402, 582, 582, 668, 679, 679, 691]}}, "density_of_states": {"bin_width_cm-1": 40, "percent_of_modes": [2, 15, 17, 4, 0, 3, 9, 0, 5, 16, 4, 0, 0, 0, 8, 0, 9, 6, 1]}, "mean_frequency_cm-1": 317, "mean_frequency_by_element_cm-1": {"K": 103, "As": 350, "F": 347}, "debye_temperature_of_the_mean_frequency_K": 608, "widest_gap_cm-1": 138, "branch_groups": [{"branches": 9, "range_cm-1": [0, 163], "kinetic_energy_percent": {"F": 53, "K": 33, "As": 14}}, {"branches": 3, "range_cm-1": [227, 252], "kinetic_energy_percent": {"F": 100}}, {"branches": 6, "range_cm-1": [352, 421], "kinetic_energy_percent": {"F": 85, "As": 14}}, {"branches": 2, "range_cm-1": [559, 583], "kinetic_energy_percent": {"F": 100}}, {"branches": 4, "range_cm-1": [666, 734], "kinetic_energy_percent": {"F": 77, "As": 23}}], "zero_point_energy_meV_per_atom": 59.0, "vibrational_free_energy_meV_per_atom": {"50 K": 58, "100 K": 55, "200 K": 40, "298 K": 17, "600 K": -90, "1000 K": -287}, "vibrational_entropy_J_per_K_mol_atoms": {"50 K": 3.8, "100 K": 9.5, "200 K": 18.7, "298 K": 25.9, "600 K": 41.1, "1000 K": 53.3}, "isochoric_heat_capacity_J_per_K_mol_atoms": {"50 K": 6.1, "100 K": 10.4, "200 K": 16.3, "298 K": 19.7, "600 K": 23.3, "1000 K": 24.3}, "isochoric_specific_heat_at_298_K_J_per_g_K": 0.692, "mean_on_site_force_constant_N_per_m": {"K": 27, "As": 847, "F": 188}, "rms_displacement_along_one_axis_at_298_K_Å": {"K": 0.162, "As": 0.124, "F": 0.168}, "rms_displacement_along_one_axis_at_0_K_Å": {"K": 0.068, "As": 0.043, "F": 0.072}, "rms_displacement_by_axis_at_298_K_Å": {"K": {"c": 0.15, "perpendicular to c": 0.168}, "As": {"c": 0.13, "perpendicular to c": 0.121}, "F": {"c": 0.179, "perpendicular to c": 0.162}}}, "measured": ["The measured highest infrared-active phonon that isn't an LO mode is 703 cm⁻¹, by infrared absorption, on a powder in a KBr pellet (Lawless, NASA CR-72640, 1970).", "A measured frequency includes anharmonicity, which a harmonic one leaves out, and a mode that the measurement doesn't see can lie higher."], "ground_state": {"method": "r²SCAN", "program": "dft", "energy_above_hull_meV_per_atom": 0, "magnetic_order": "none"}, "notes_on_the_results": {"notes": ["The zone's boundary is listed only where a wave doubles the cell. The softest mode there has 61% of its kinetic energy on F and 39% on As, and moves the atoms mostly perpendicular to c."]}, "run_times": {"this_property": ["r²SCAN single point, 43 runs: from 8 s (8 atoms, 128 k-points) to 28 s (16 atoms, 64 k-points) on 4 vCPUs (AMD EPYC), summing to 15 min.", "r²SCAN single point, 16 runs (32 atoms, 32 k-points): 13 to 20 s each on 16 vCPUs (AMD EPYC), summing to 4.0 min.", "r²SCAN DFPT permittivity and Born charges with their ground state (8 atoms, 100 k-points, further k-points of its own for the field's response): 8 s on 16 vCPUs (AMD EPYC).", "phonopy, phonon spectrum and thermal properties from given force constants (8 atoms): 2 s on 4 vCPUs (AMD EPYC).", "phonopy, phonon density of states from given force constants (8 atoms): 2 s on 4 vCPUs (AMD EPYC).", "phonopy, phonon dispersion from given force constants (8 atoms): 2 s on 4 vCPUs (AMD EPYC).", "Together these used 2.1 vCPU-hours."]}}